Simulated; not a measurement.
{"formula": "Sc2Ni3Al5", "space_group": "Cmc2_1", "property": "electric field gradients and quadrupole couplings", "method": {"name": "r²SCAN", "program": "our DFT code", "known_error": "In our tests on 74 crystals, 83 quadrupole couplings of various elements lay typically 10% from the measured ones, and within 25% four times in five, though small ones can be far off."}, "notes": ["The gradients are for atoms at rest. Vzz is the tensor's principal value of largest size. A coupling is the size of eQVzz/h, for the isotope's tabulated quadrupole moment Q (Stone, IAEA, INDC(NDS)-0833, 2021). A site's number counts its element's sites in the structure's order."], "caution": "Some of these results are doubtful; see the notes after them.", "structure": {"cell": {"a": 4.038, "b": 23.881, "c": 6.26}, "sites": [["Sc", "4a", 0, 0.0207, 0], ["Sc", "4a", 0, 0.3259, 0.0595], ["Ni", "4a", 0, 0.1089, 0.7536], ["Ni", "4a", 0, 0.2736, 0.5733], ["Ni", "4a", 0, 0.4541, 0.7807], ["Al", "4a", 0, 0.0972, 0.3662], ["Al", "4a", 0, 0.2074, 0.8635], ["Al", "4a", 0, 0.2126, 0.2746], ["Al", "4a", 0, 0.3734, 0.5267], ["Al", "4a", 0, 0.4453, 0.1731]], "relaxed_in": "r²SCAN", "starting_structure": "a calculated one from the Alexandria database"}, "values": {"sites": {"Sc1": {"Vzz_1e21_V_per_m2": -2.16, "asymmetry": 0.64, "isotope": "45Sc", "quadrupole_coupling_size_MHz": 11.5, "highest_NQR_line_MHz": 2.36}, "Sc2": {"Vzz_1e21_V_per_m2": 2.57, "asymmetry": 0.27, "isotope": "45Sc", "quadrupole_coupling_size_MHz": 13.7, "highest_NQR_line_MHz": 2.91}, "Ni1": {"Vzz_1e21_V_per_m2": 3.75, "asymmetry": 0.47, "isotope": "61Ni", "quadrupole_coupling_size_MHz": 14.7, "highest_NQR_line_MHz": 7.62}, "Ni2": {"Vzz_1e21_V_per_m2": 1.48, "asymmetry": 0.3, "isotope": "61Ni", "quadrupole_coupling_size_MHz": 5.81, "highest_NQR_line_MHz": 2.95}, "Ni3": {"Vzz_1e21_V_per_m2": 3.47, "asymmetry": 0.45, "isotope": "61Ni", "quadrupole_coupling_size_MHz": 13.6, "highest_NQR_line_MHz": 7.02}, "Al1": {"Vzz_1e21_V_per_m2": 2.75, "asymmetry": 0.47, "Vzz_axis": "at 86° to its shortest bond (to Ni)", "isotope": "27Al", "quadrupole_coupling_size_MHz": 9.75, "highest_NQR_line_MHz": 2.81}, "Al2": {"Vzz_1e21_V_per_m2": -0.83, "asymmetry": 0.69, "Vzz_axis": "at 70° to its shortest bond (to Ni)", "isotope": "27Al", "quadrupole_coupling_size_MHz": 2.95, "highest_NQR_line_MHz": 0.821}, "Al3": {"Vzz_1e21_V_per_m2": 1.63, "asymmetry": 0.05, "Vzz_axis": "along b", "isotope": "27Al", "quadrupole_coupling_size_MHz": 5.79, "highest_NQR_line_MHz": 1.73}, "Al4": {"Vzz_1e21_V_per_m2": -2.44, "asymmetry": 0.46, "Vzz_axis": "at 20° to its shortest bond (to Ni)", "isotope": "27Al", "quadrupole_coupling_size_MHz": 8.64, "highest_NQR_line_MHz": 2.5}, "Al5": {"Vzz_1e21_V_per_m2": 1.91, "asymmetry": 0.03, "Vzz_axis": "along c (towards a neighbouring Ni)", "isotope": "27Al", "quadrupole_coupling_size_MHz": 6.77, "highest_NQR_line_MHz": 2.03}}}, "ground_state": {"method": "r²SCAN", "program": "our DFT code", "energy_above_hull_meV_per_atom": 73, "magnetic_order": "none"}, "notes_on_the_results": {"notes": ["By Löwdin's projections, Al1's p orbital along the axis of Vzz holds 0.68 electrons, and the two across it 0.88 each on average; Al4's p orbital along the axis of Vzz holds 0.87 electrons, and the two across it 0.73 each on average; Al5's p orbital along the axis of Vzz holds 0.77 electrons, and the two across it 0.90 each on average. These counts move charge from anions to cations, so they compare only between sites with like neighbours, and to about 0.03 electron. In our tests an imbalance of under 0.2 electron followed the gradient poorly.", "The gradient at Ni1, Ni2 and Ni3 is less sure than the known error says. In our repeats of gradients over 0.3 × 10²¹ V/m² that passed our other checks, our DFT code's and VASP's sizes differed by over a quarter at 17 of 48 sites of Ni and 12 of 44 of Ir, against 4% of all others.", "At Sc1, Sc2, Ni1, Ni2 and Ni3, a coarser mesh of k-points may change the gradient by up to a quarter, or by 0.04 × 10²¹ V/m² where it is small."]}, "run_times": {"this_property": ["Our DFT code, r²SCAN single point with electric field gradients, 2 runs (20 atoms): 29 s (640 k-points) and 60 s (336 k-points) on 16 vCPUs.", "Our DFT code, r²SCAN single point (20 atoms, 336 k-points): 22 s on 16 vCPUs (AMD EPYC).", "Together these used 30 vCPU-minutes."]}}